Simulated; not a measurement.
{"formula": "Nb3CrMn2", "space_group": "P4/mmm", "property": "relaxed structure and formation energy", "method": {"name": "r²SCAN", "program": "dft", "known_error": "On magnetic metals in our tests, it missed measured formation enthalpies by 0.08 eV per atom and volumes by 2% on average. Its competing phases and elements may have used any of our builds. Put on one zero, their energies agreed within 0.13 meV per atom in nine of ten, but about one magnetic run in fifty ended in another state."}, "notes": ["A learned potential took the relaxation's first steps, and DFT finished it. No distortion of lower symmetry was looked for, except any that an order of spins or orbitals brings, so the crystal may be unstable against one.", "In our tests the cohesive energies of 22 transition metals missed by 0.4 eV per atom on average, and a compound carries its elements' errors in proportion.", "The states at the Fermi level are averaged over about 0.1 eV.", "A label such as Nb1 counts that element's sites, in the structure's order.", "The formation energy is relative to bcc Nb, antiferromagnetic bcc Cr and antiferromagnetic δ-Mn (lower in r²SCAN than its usual form).", "Our list of phases has no other structure of this formula, so none was compared.", "r²SCAN puts the magnetic metals Cr, Fe and Co too low in energy beside many of their compounds, so one that has been made can seem unstable, most of all where that element is among its competing phases. In our tests, the formation energies of CoSb, Co₂P, Zr₂Co, HfCo₂, FeGe, FeSi and Cr₃Si lay about 0.1 to 0.2 eV per atom above measured ones, but those of Pt's alloys with Cr or Fe (CrPt₃, FePt, FePt₃ and Fe₃Pt) lay about as far below.", "r²SCAN can give a metal moments that are too large, or that the real one lacks, and can choose the wrong order."], "structure": {"cell": {"a": 3.066, "c": 9.221}, "sites": [["Nb", "1a", 0, 0, 0], ["Nb", "2g", 0, 0, 0.3307], ["Cr", "1d", 0.5, 0.5, 0.5], ["Mn", "2h", 0.5, 0.5, 0.1644]], "relaxed_in": "r²SCAN", "before_relaxation": {"source": "a calculated one from the Alexandria database", "space_group": "P4/mmm", "cell": {"a": 3.081, "c": 9.264}, "sites": [["Nb", "1a", 0, 0, 0], ["Nb", "2g", 0, 0, 0.3321], ["Cr", "1d", 0.5, 0.5, 0.5], ["Mn", "2h", 0.5, 0.5, 0.1645]]}}, "values": {"formation_energy_eV_per_atom": 0.066, "energy_above_hull_meV_per_atom": 93, "cohesive_energy_eV_per_atom": 4.81, "band_gap_eV": 0.0, "states_at_fermi_level_per_eV_per_atom": 0.4, "unenhanced_sommerfeld_coefficient_mJ_per_K2_per_mol_of_atoms": 0.94, "density_g_per_cm3": 8.44, "volume_Å3_per_atom": 14.45, "magnetic_order": "ferromagnetic", "kind_of_order_is_decided_in_this_method": true, "net_moment_μB_per_formula_unit": 0.77, "dimensions_of_bonding": 3, "is_polar": false, "nearest_neighbours_Å": {"Nb–Mn": 2.65, "Nb–Cr": 2.67}, "neighbours": {"Nb1": "8 Mn at 2.65 Å and 6 Nb (2 at 3.05 and 4 at 3.07 Å)", "Nb2": "4 Mn at 2.66 Å, 4 Cr at 2.67 Å and 6 Nb (1 at 3.05, 4 at 3.07 and 1 at 3.12 Å)", "Cr": "8 Nb at 2.67 Å, 4 Cr at 3.07 Å and 2 Mn at 3.09 Å", "Mn": "8 Nb (4 at 2.65 and 4 at 2.66 Å), 5 Mn (1 at 3.03 and 4 at 3.07 Å) and 1 Cr at 3.09 Å"}, "lowest_mixture_of_other_formulas": [{"formula": "NbMn2", "space_group": "P6_3/mmc", "share_of_atoms": 0.5, "formation_energy_eV_per_atom": -0.055, "structure_is_from": "the Materials Project"}, {"formula": "Nb", "share_of_atoms": 0.333}, {"formula": "Cr", "share_of_atoms": 0.167}], "energy_above_that_mixture_meV_per_atom": 93}, "notes_on_the_results": {"notes": ["The hull is built from a list of measured and predicted phases of these elements, in the same method. Most of those were relaxed by a learned potential and then loosely by DFT, which in a few left the potential's cell as it was. Where a further search of such a phase's structure and magnetic order ended lower and lowers the hull, that result counts."]}, "run_times": {"relaxation_and_ground_state": ["The learned potential PET-OMat, first guess at the structure, which DFT may not use (6 atoms): 11 s on 4 vCPUs (AMD EPYC).", "r²SCAN single point, 18 runs: from 4 s (6 atoms, 384 k-points, light settings) to 36 s (12 atoms, 200 k-points, spin-polarised, light settings) on 4 vCPUs (AMD EPYC), summing to 5.1 min.", "r²SCAN single point, 2 runs (spin-polarised): 12 s (12 atoms, 512 k-points) and 18 s (24 atoms, 96 k-points, light settings) on 16 vCPUs (AMD EPYC).", "r²SCAN relaxation, 6 runs (spin-polarised): from 9 s (6 atoms, 384 k-points, 8 steps) to 40 s (24 atoms, 108 k-points, 6 steps) on 16 vCPUs (AMD EPYC), summing to 2.0 min.", "r²SCAN relaxation (6 atoms, 432 k-points, 5 steps): 9 s on 4 vCPUs (AMD EPYC).", "r²SCAN single point, 10 runs (spin-polarised, light settings): from 19 s (6 atoms, 384 k-points) to 2.9 min (12 atoms, 200 k-points) on 4 vCPUs (AMD EPYC), summing to 11 min.", "r²SCAN single point with band energies (6 atoms, 1,024 k-points, bands at 234 k-points, spin-polarised): 9 s on 16 vCPUs (AMD EPYC).", "Together these used 1.8 vCPU-hours."]}}